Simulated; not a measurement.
{"formula": "Ce2NiBi4", "space_group": "P-4m2", "property": "band gap", "method": {"name": "HSE06, without phonons or spin–orbit coupling", "program": "dft", "known_error": "In our tests HSE06 closed several narrow gaps, of up to 0.3 eV, and an optical one of 0.75 eV. A zero can also be false where the real crystal has a lower symmetry."}, "notes": ["The run keeps the crystal's symmetry, so it could miss a gap that needs orbitals or charges to order.", "The remaining notes are on the crystal's structure and ground state.", "r²SCAN leaves the 4f electron of trivalent Ce at the Fermi level, which can make an insulator a metal. A partly filled 4f shell has several states in r²SCAN, and a calculation can end in one that is up to 0.1 eV per atom above the lowest.", "r²SCAN+rVV10 can give a metal moments that are too large, or that the real one lacks, and can choose the wrong order."], "structure": {"cell": {"a": 4.514, "c": 9.615}, "sites": [["Ce", "2g", 0, 0.5, 0.2249], ["Ni", "1a", 0, 0, 0], ["Bi", "1c", 0.5, 0.5, 0.5], ["Bi", "1d", 0, 0, 0.5], ["Bi", "2g", 0, 0.5, 0.8649]], "relaxed_in": "r²SCAN+rVV10", "starting_structure": "a calculated one, made by putting other elements into a structure from the Materials Project or the Crystallography Open Database and relaxing it with the learned potential PET-OMat"}, "values": {"band_gap_eV": 0.0}, "ground_state": {"method": "r²SCAN+rVV10", "program": "dft", "energy_above_hull_meV_per_atom": 0, "band_gap_eV": 0.0, "band_gap_with_spin_orbit_eV": 0.0, "magnetic_order": "antiferromagnetic"}, "run_times": {"this_property": ["HSE06 single point with band energies, 2 runs (14 atoms, 75 k-points, bands at 10 k-points, spin-polarised): 15 to 43 min each on 32 vCPUs (Intel Xeon).", "PBEsol+U single point, 2 runs (14 atoms, 8 k-points, spin-polarised): 36 s each on 4 vCPUs (Intel Xeon).", "PBEsol+U search for the lowest filling of the orbitals (14 atoms, 8 k-points, spin-polarised, light settings): 2.5 min on 4 vCPUs (Intel Xeon).", "Together these used 32 vCPU-hours."]}}